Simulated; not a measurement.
{"formula": "PbNiIn2O6", "space_group": "R3", "property": "orbital make-up of the electronic states", "method": {"name": "r²SCAN+U (U = 2.4 eV on Ni), with Löwdin's projections of the states", "program": "our DFT code", "known_error": "In our tests on eleven compounds of Cr to Ni, VASP's U, which acts on other orbitals than our DFT code's, gave the d states 1 to 9 points more of the valence edge, in one made the lowest empty state another band's, and moved the d states' centre up by up to 0.4 eV and the anion's p down by up to 0.6 in the five where those were compared, while another choice of orbitals often changes a share by 10 to 60% of itself."}, "notes": ["Our DFT code projects the states on free atoms' orbitals, made orthogonal by Löwdin's method, and our own script averages over energy, so counts and shares are approximate.", "A shell's centre is the mean energy of the middle 80% of its filled states, over all its element's atoms, and its marks are the means around their 10% and 90% points. Its count includes its share of the bonds, so a formally empty shell has one too.", "What a shell has below the lowest energy that is counted, as in the 2s bands of N, O and F, is left out, so its count can be short.", "Energies are from the valence-band top, and states are counted down to −12 eV, or −17 for Pb 6s and In 5s. A shell may have gaps between its marks, so its centre is a mean and needn't be a level. Weight in a distant band can pull a mark far out, and the centre too.", "The U lowers the filled states of the shell that it acts on and raises the empty ones, so these figures depend on its size.", "The shares of the highest filled and the lowest empty state are means over any states that are degenerate with them. Those within 0.3 eV can differ, since a flatter band nearby can outweigh that state.", "The rest of the states lies in shells that aren't named, such as most elements' outer s, or in no orbital, as between the atoms. Most metals' empty p shells aren't projected on, so their neighbours' counts and shares take in part of that weight.", "These states are calculated without spin–orbit coupling, which would split In 5p and Pb 6p.", "The remaining notes are on the crystal's structure and ground state.", "In our tests on oxides of divalent Mn or Ni, the gap in r²SCAN with a U was mostly too narrow, by up to 1.8 eV.", "r²SCAN+U can choose the wrong magnetic order, or give one to a crystal that really has none."], "values": {"filled_shells": {"Pb 6s": {"electrons_per_atom": 0.9, "centre_eV": -7.17, "lower_mark_eV": -7.3, "upper_mark_eV": -4.6}, "Pb 6p": {"electrons_per_atom": 0.9, "centre_eV": -3.53, "lower_mark_eV": -5.1, "upper_mark_eV": -1.6}, "Ni 3d": {"electrons_per_atom": 8.2, "centre_eV": -2.32, "lower_mark_eV": -4.7, "upper_mark_eV": -0.5}, "In 5s": {"electrons_per_atom": 0.6, "centre_eV": -4.85, "lower_mark_eV": -6.2, "upper_mark_eV": -2.5}, "In 5p": {"electrons_per_atom": 0.7, "centre_eV": -3.18, "lower_mark_eV": -5.0, "upper_mark_eV": -1.4}, "O 2p": {"electrons_per_atom": 4.9, "centre_eV": -2.29, "lower_mark_eV": -5.0, "upper_mark_eV": -0.5}}, "shares_within_0.3_eV_of_the_valence_band_top_percent": {"O 2p": 75, "Ni 3d": 20, "In 5p": 1, "the rest": 3}, "shares_within_0.3_eV_of_the_conduction_band_bottom_percent": {"O 2p": 25, "In 5s": 20, "Pb 6s": 20, "In 5p": 2, "Pb 6p": 1, "the rest": 31}, "shares_of_the_highest_filled_state_percent": {"O 2p": 76, "Ni 3d": 20, "the rest": 3}, "shares_of_the_lowest_empty_state_percent": {"In 5s": 24, "Pb 6s": 21, "O 2p": 18, "Pb 6p": 1, "In 5p": 1, "the rest": 35}}, "structure": {"cell": {"a": 5.456, "c": 14.444}, "sites": [["Pb", "3a", 0, 0, 0], ["Ni", "3a", 0, 0, 0.495], ["In", "3a", 0, 0, 0.2824], ["In", "3a", 0, 0, 0.7879], ["O", "9b", 0.0374, 0.6796, 0.5594], ["O", "9b", 0.0433, 0.3757, 0.0618]], "relaxed_in": "r²SCAN+U (U = 2.4 eV on Ni)", "starting_structure": "a calculated one from the Alexandria database"}, "ground_state": {"method": "r²SCAN+U", "program": "our DFT code", "energy_above_hull_meV_per_atom": 41, "magnetic_order": "antiferromagnetic"}, "run_times": {"this_property": ["Our DFT code, r²SCAN+U single point with density of states (20 atoms, 7×7×7 k-mesh, 12×12×12 k-mesh for the density of states, spin-polarised): 7.1 min on 16 vCPUs (Intel Xeon)."]}}